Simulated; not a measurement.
{"series": "Wet etching by water, with 6 further water molecules: In(OH)₂(H₂O) bound to an element of group V", "what_changes": "the group that leaves", "about": "These values are gathered from the members' own records, and the series may have further members that aren't given here. A pair of members is compared in the methods that have both. The methods disagree on it if two put it in opposite orders, each by more than any stated margin, and it's otherwise too close to tell if one is within that margin. Signs are counted likewise. A percentage is null where the mean size is within the margin. Agreement between methods doesn't show that they're right.", "quantities": [{"quantity": "the free-energy barrier at 25 °C, in kJ/mol, as the largest rise from the separate reactants, their complex or an intermediate", "methods_and_checks": ["Each cluster is a free molecule, whose name gives the bond that breaks after a dash, or as atoms 1 and 2 of its SMILES, and one step's rate isn't a film's etch rate. The functionals' values are def2-TZVPD single points by PySCF 2.15.1, in SMD water unless another continuum is named, on B3LYP-D4's structures, which a learned potential proposed, and with B3LYP-D4's vibrations. Any CCSD(T) is Psi4 1.11's DLPNO, with MP2's correction to the basis limit and ωB97M-V's solvation. The separate reactants are the cluster alone, and the etchant with its waters, each at 1 mol/L but for water, which is pure. Every method's barrier is along the path whose top is the lowest found by ωB97M-V, though it may start from a minimum beside that path, and every method's highest free energy is on that same path, which needn't be the lowest by the other methods. These calculations missed their check against measurements. ωB97M-V's barriers are 13 kJ/mol (17%) off on average for molecules in water, and order 49 of 53 clearly different pairs rightly, but its differences are about as far off as the measured ones are large. Against films' etch rates it's 27 kJ/mol (30%) off for Si, Ge and their compounds, and 44 (54%) too low for metals' oxides. It orders only 24 of 35 clear pairs of films rightly, and wrongly makes nitride faster than silica in dilute HF, and Ge slower than Si in H₂O₂.", "A metal starts with at most four neighbours here, fewer than it has in many solids, and so may react far more easily than its film. Its levels include its uptake of water, which is taken to be fast, so they aren't like for like with a nonmetal's. It can take up only the case's own few waters, which it shares with any second metal, so it may still have too few."], "members": [{"member": "In(OH)₂(H₂O)–PH₂", "note": "Hydrolysis.", "ωB97M-V": 96.3, "PBE0-D3(BJ)": 79.3, "r²SCAN-D4": 84.1, "LC-ωPBE-D3(BJ)": 73.0, "ωB97M-V in C-PCM": 110.5}, {"member": "In(OH)₂(H₂O)–AsH₂", "note": "Hydrolysis.", "ωB97M-V": 105.0, "PBE0-D3(BJ)": 87.3, "r²SCAN-D4": 91.7, "LC-ωPBE-D3(BJ)": 84.7, "ωB97M-V in C-PCM": 131.5}], "agreement": {"margin": 4.0, "all methods": {"on_each_member's_sign": {"agree": 2, "disagree": 0}, "on_each_pair's_order": {"agree": 1, "disagree": 0}}, "PBE0-D3(BJ) against ωB97M-V": {"on_each_member's_sign": {"agree": 2, "disagree": 0}, "on_each_pair's_order": {"agree": 1, "disagree": 0}, "mean_difference": -17.4, "mean_absolute_difference_as_percent_of_the_mean_size": 17.2, "mean_absolute_difference_in_changes_between_members_as_percent_of_their_mean_size": 8.0}, "r²SCAN-D4 against ωB97M-V": {"on_each_member's_sign": {"agree": 2, "disagree": 0}, "on_each_pair's_order": {"agree": 1, "disagree": 0}, "mean_difference": -12.8, "mean_absolute_difference_as_percent_of_the_mean_size": 12.7, "mean_absolute_difference_in_changes_between_members_as_percent_of_their_mean_size": 12.6}, "LC-ωPBE-D3(BJ) against ωB97M-V": {"on_each_member's_sign": {"agree": 2, "disagree": 0}, "on_each_pair's_order": {"agree": 1, "disagree": 0}, "mean_difference": -21.8, "mean_absolute_difference_as_percent_of_the_mean_size": 21.7, "mean_absolute_difference_in_changes_between_members_as_percent_of_their_mean_size": 34.5}, "ωB97M-V in C-PCM against ωB97M-V": {"on_each_member's_sign": {"agree": 2, "disagree": 0}, "on_each_pair's_order": {"agree": 1, "disagree": 0}, "mean_difference": 20.4, "mean_absolute_difference_as_percent_of_the_mean_size": 20.2, "mean_absolute_difference_in_changes_between_members_as_percent_of_their_mean_size": 141.4}}}, {"quantity": "the path's highest free energy above the separate reactants at 25 °C, in kJ/mol", "methods_and_checks": ["Each cluster is a free molecule, whose name gives the bond that breaks after a dash, or as atoms 1 and 2 of its SMILES, and one step's rate isn't a film's etch rate. The functionals' values are def2-TZVPD single points by PySCF 2.15.1, in SMD water unless another continuum is named, on B3LYP-D4's structures, which a learned potential proposed, and with B3LYP-D4's vibrations. Any CCSD(T) is Psi4 1.11's DLPNO, with MP2's correction to the basis limit and ωB97M-V's solvation. The separate reactants are the cluster alone, and the etchant with its waters, each at 1 mol/L but for water, which is pure. Every method's barrier is along the path whose top is the lowest found by ωB97M-V, though it may start from a minimum beside that path, and every method's highest free energy is on that same path, which needn't be the lowest by the other methods. These calculations missed their check against measurements. ωB97M-V's barriers are 13 kJ/mol (17%) off on average for molecules in water, and order 49 of 53 clearly different pairs rightly, but its differences are about as far off as the measured ones are large. Against films' etch rates it's 27 kJ/mol (30%) off for Si, Ge and their compounds, and 44 (54%) too low for metals' oxides. It orders only 24 of 35 clear pairs of films rightly, and wrongly makes nitride faster than silica in dilute HF, and Ge slower than Si in H₂O₂.", "A metal starts with at most four neighbours here, fewer than it has in many solids, and so may react far more easily than its film. Its levels include its uptake of water, which is taken to be fast, so they aren't like for like with a nonmetal's. It can take up only the case's own few waters, which it shares with any second metal, so it may still have too few."], "members": [{"member": "In(OH)₂(H₂O)–PH₂", "ωB97M-V": 77.3, "PBE0-D3(BJ)": 55.2, "r²SCAN-D4": 51.8, "LC-ωPBE-D3(BJ)": 55.3, "ωB97M-V in C-PCM": 74.6}, {"member": "In(OH)₂(H₂O)–AsH₂", "ωB97M-V": 87.8, "PBE0-D3(BJ)": 65.8, "r²SCAN-D4": 62.0, "LC-ωPBE-D3(BJ)": 66.1, "ωB97M-V in C-PCM": 91.7}], "agreement": {"margin": 4.0, "all methods": {"on_each_member's_sign": {"agree": 2, "disagree": 0}, "on_each_pair's_order": {"agree": 1, "disagree": 0}}, "PBE0-D3(BJ) against ωB97M-V": {"on_each_member's_sign": {"agree": 2, "disagree": 0}, "on_each_pair's_order": {"agree": 1, "disagree": 0}, "mean_difference": -22.0, "mean_absolute_difference_as_percent_of_the_mean_size": 26.7, "mean_absolute_difference_in_changes_between_members_as_percent_of_their_mean_size": 1.0}, "r²SCAN-D4 against ωB97M-V": {"on_each_member's_sign": {"agree": 2, "disagree": 0}, "on_each_pair's_order": {"agree": 1, "disagree": 0}, "mean_difference": -25.6, "mean_absolute_difference_as_percent_of_the_mean_size": 31.1, "mean_absolute_difference_in_changes_between_members_as_percent_of_their_mean_size": 2.9}, "LC-ωPBE-D3(BJ) against ωB97M-V": {"on_each_member's_sign": {"agree": 2, "disagree": 0}, "on_each_pair's_order": {"agree": 1, "disagree": 0}, "mean_difference": -21.9, "mean_absolute_difference_as_percent_of_the_mean_size": 26.5, "mean_absolute_difference_in_changes_between_members_as_percent_of_their_mean_size": 2.9}, "ωB97M-V in C-PCM against ωB97M-V": {"on_each_member's_sign": {"agree": 2, "disagree": 0}, "on_each_pair's_order": {"agree": 1, "disagree": 0}, "mean_difference": 0.6, "mean_absolute_difference_as_percent_of_the_mean_size": 4.0, "mean_absolute_difference_in_changes_between_members_as_percent_of_their_mean_size": 62.9}}}, {"quantity": "the free energy of the whole reaction with the neutral reagent, between separate molecules with no explicit water at 25 °C, in kJ/mol", "methods_and_checks": ["Each cluster is a free molecule, whose name gives the bond that breaks after a dash, or as atoms 1 and 2 of its SMILES, and one step's rate isn't a film's etch rate. The functionals' values are def2-TZVPD single points by PySCF 2.15.1, in SMD water unless another continuum is named, on B3LYP-D4's structures, which a learned potential proposed, and with B3LYP-D4's vibrations. Any CCSD(T) is Psi4 1.11's DLPNO, with MP2's correction to the basis limit and ωB97M-V's solvation. The separate reactants are the cluster alone, and the etchant with its waters, each at 1 mol/L but for water, which is pure.", "Against eight measured equilibria, ωB97M-V's net reactions are 28 kJ/mol (109%) too favourable for the four in which HF replaces a borate's OH, and 6 (47%) off on average for the rest."], "members": [{"member": "In(OH)₂(H₂O)–PH₂", "ωB97M-V": 22.1, "PBE0-D3(BJ)": 33.1, "r²SCAN-D4": 24.9, "LC-ωPBE-D3(BJ)": 20.2, "CCSD(T)": 21.9, "ωB97M-V in C-PCM": 24.3}, {"member": "In(OH)₂(H₂O)–AsH₂", "ωB97M-V": 39.3, "PBE0-D3(BJ)": 50.1, "r²SCAN-D4": 41.3, "LC-ωPBE-D3(BJ)": 35.0, "CCSD(T)": 39.5, "ωB97M-V in C-PCM": 41.1}], "agreement": {"margin": 4.0, "all methods": {"on_each_member's_sign": {"agree": 2, "disagree": 0}, "on_each_pair's_order": {"agree": 1, "disagree": 0}}, "PBE0-D3(BJ) against ωB97M-V": {"on_each_member's_sign": {"agree": 2, "disagree": 0}, "on_each_pair's_order": {"agree": 1, "disagree": 0}, "mean_difference": 10.9, "mean_absolute_difference_as_percent_of_the_mean_size": 35.5, "mean_absolute_difference_in_changes_between_members_as_percent_of_their_mean_size": 1.2}, "r²SCAN-D4 against ωB97M-V": {"on_each_member's_sign": {"agree": 2, "disagree": 0}, "on_each_pair's_order": {"agree": 1, "disagree": 0}, "mean_difference": 2.4, "mean_absolute_difference_as_percent_of_the_mean_size": 7.8, "mean_absolute_difference_in_changes_between_members_as_percent_of_their_mean_size": 4.7}, "LC-ωPBE-D3(BJ) against ωB97M-V": {"on_each_member's_sign": {"agree": 2, "disagree": 0}, "on_each_pair's_order": {"agree": 1, "disagree": 0}, "mean_difference": -3.1, "mean_absolute_difference_as_percent_of_the_mean_size": 10.1, "mean_absolute_difference_in_changes_between_members_as_percent_of_their_mean_size": 14.0}, "CCSD(T) against ωB97M-V": {"on_each_member's_sign": {"agree": 2, "disagree": 0}, "on_each_pair's_order": {"agree": 1, "disagree": 0}, "mean_difference": 0.0, "mean_absolute_difference_as_percent_of_the_mean_size": 0.7, "mean_absolute_difference_in_changes_between_members_as_percent_of_their_mean_size": 2.3}, "ωB97M-V in C-PCM against ωB97M-V": {"on_each_member's_sign": {"agree": 2, "disagree": 0}, "on_each_pair's_order": {"agree": 1, "disagree": 0}, "mean_difference": 2.0, "mean_absolute_difference_as_percent_of_the_mean_size": 6.5, "mean_absolute_difference_in_changes_between_members_as_percent_of_their_mean_size": 2.3}}}]}